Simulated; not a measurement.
{"formula": "K2CdZnF6", "space_group": "Fm-3m", "property": "effective masses", "method": {"name": "r²SCAN without spin–orbit coupling or phonons, as the bare bands' conductivity masses, averaged over each edge's carriers at 300 K", "program": "The DFT code and BoltzTraP2 26.3.1", "known_error": "In our tests against HSE06 with spin–orbit coupling, r²SCAN's mean masses were 8% off for the electrons of 12 semiconductors and 13% off for the holes of nine, which were mostly too light."}, "notes": ["The distance to the next band is the least at one k-point, among the states within 0.1 eV of the edge.", "The remaining notes are on the crystal's structure and ground state.", "The gap of a halide in r²SCAN is typically 25 to 35% too narrow, by our tests."], "structure": {"cell": {"a": 8.421}, "sites": [["K", "8c", 0.25, 0.25, 0.25], ["Cd", "4a", 0, 0, 0], ["Zn", "4b", 0.5, 0.5, 0.5], ["F", "24e", 0.2609, 0, 0]], "relaxed_in": "r²SCAN", "starting_structure": "a calculated one from the Alexandria database"}, "values": {"electron_mass_mₑ": 0.48, "electron_density_of_states_mass_mₑ": 0.47, "effective_density_of_conduction_states_at_300_K_per_cm3": 8.2e+18, "conduction_bottom_at": "Γ", "distance_to_the_next_conduction_band_eV": 4.48, "hole_mass_mₑ": 1.2, "hole_density_of_states_mass_mₑ": 7.8, "effective_density_of_valence_states_at_300_K_per_cm3": 5.4e+20, "valence_top_at": "Γ", "distance_to_the_next_valence_band_eV": 0.0}, "ground_state": {"method": "r²SCAN", "program": "dft", "energy_above_hull_meV_per_atom": 10, "magnetic_order": "none"}, "notes_on_the_results": {"notes": ["Two bands meet at the valence top, to within 5 meV."]}, "run_times": {"this_property": ["r²SCAN single point with band energies, 4 runs (10 atoms, 4×4×4 k-mesh): from 7 s (bands at 1 k-point) to 18 s (bands at 111 k-points) on 4 vCPUs (Intel Xeon), summing to 43 s.", "r²SCAN single point with band energies, 3 runs (10 atoms, 4×4×4 k-mesh): from 7 s to 18 s (both of those: bands at 320 k-points) on 16 vCPUs (Intel Xeon), summing to 33 s.", "BoltzTraP2, band interpolation and Boltzmann transport (10 atoms, 3 bands, 336 irreducible k-points): 10 s on 4 vCPUs (AMD EPYC).", "Together these used 12 vCPU-minutes."]}}